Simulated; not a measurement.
{"formula": "AgCu2PS4", "space_group": "Pmn2_1", "property": "dielectric response", "method": {"name": "r²SCAN perturbation theory, at 0 K", "program": "dft", "known_error": "In our tests against measurements, in r²SCAN, electronic permittivities over 5, in transition metals' compounds, were typically 16% too high (12 crystals), and static ones under 20 in those compounds were 13% off (10, mostly measured at room temperature)."}, "notes": ["Our six compounds of Cu had electronic permittivities 15 to 38% too high.", "The indices and the reflectance, at normal incidence, hold well below the gap and above the vibrations, and the polarisability is by Clausius and Mossotti's relation. A single permittivity is a mean over directions, and the single index and the reflectance follow from the mean electronic permittivity. The principal indices are listed lowest first, and the birefringence is their spread.", "Tensors have x along a and y in the plane of a and b, and a Born tensor is that of the atom at its site's listed position, with a row for each direction of the field. An element's sites are numbered in the structure's order.", "The listed frequencies are harmonic, at Γ and transverse, with each degenerate set given once. Stability away from Γ wasn't calculated.", "The static permittivity is for a cell that keeps its shape, so it leaves out any part from a piezoelectric strain.", "The remaining notes are on the crystal's structure and ground state.", "r²SCAN puts Cu's and Ag's filled d levels too high, so such a compound's gap is typically 0.6 to 1.1 eV too narrow, and can close."], "values": {"static_permittivity": 9.58, "electronic_permittivity": 7.83, "ionic_permittivity": 1.75, "refractive_index": 2.8, "principal_refractive_indices": [2.766, 2.786, 2.842], "birefringence": 0.076, "reflectance_below_the_gap": 0.224, "electronic_polarisability_Å3_per_formula_unit": 24.5, "static_permittivity_tensor": [[9.78, 0, 0], [0, 9.36, 0], [0, 0, 9.6]], "electronic_permittivity_tensor": [[7.65, 0, 0], [0, 7.76, 0], [0, 0, 8.07]], "born_charges_e": [{"site": "Ag", "mean": 1.01, "tensor": [[1.19, 0, 0], [0, 0.84, 0.01], [0, -0.07, 1.01]]}, {"site": "Cu", "mean": 0.69, "tensor": [[0.66, 0.13, 0.14], [-0.09, 0.75, 0], [-0.16, 0.07, 0.68]]}, {"site": "P", "mean": 2.98, "tensor": [[2.91, 0, 0], [0, 2.83, -0.05], [0, 0.08, 3.2]]}, {"site": "S1", "mean": -1.36, "tensor": [[-0.66, 0, 0], [0, -2.15, -0.5], [0, -0.38, -1.28]]}, {"site": "S2", "mean": -1.32, "tensor": [[-0.63, 0, 0], [0, -1.01, -0.19], [0, 0.05, -2.31]]}, {"site": "S3", "mean": -1.35, "tensor": [[-2.06, 0.46, -0.36], [0.44, -1.01, 0.24], [-0.34, 0.17, -0.98]]}], "infrared_active_frequencies_cm-1": [45, 52, 58, 66, 69, 79, 96, 105, 114, 115, 126, 150, 154, 182, 187, 200, 205, 227, 235, 259, 266, 275, 280, 282, 290, 301, 314, 315, 374, 384, 472, 474, 480, 494, 501], "permittivity_that_each_adds": [0.13, 0.0, 0.0, 0.0, 0.0, 0.01, 0.01, 0.01, 0.0, 0.0, 0.01, 0.27, 0.28, 0.09, 0.03, 0.01, 0.0, 0.0, 0.0, 0.0, 0.01, 0.0, 0.03, 0.04, 0.02, 0.04, 0.02, 0.0, 0.0, 0.0, 0.06, 0.21, 0.25, 0.2, 0.01], "other_optical_frequencies_cm-1": [39, 60, 86, 102, 164, 231, 241, 297, 313, 494], "highest_polar_longitudinal_frequency_cm-1": 514}, "structure": {"cell": {"a": 7.633, "b": 6.267, "c": 6.176}, "sites": [["Ag", "2a", 0, 0.1486, 0], ["Cu", "4b", 0.2486, 0.3187, 0.5009], ["P", "2a", 0, 0.8129, 0.5085], ["S", "2a", 0, 0.1343, 0.5937], ["S", "2a", 0, 0.779, 0.174], ["S", "4b", 0.2204, 0.6622, 0.6333]], "relaxed_in": "r²SCAN", "starting_structure": "a calculated one from the Materials Project"}, "ground_state": {"method": "r²SCAN", "program": "dft", "energy_above_hull_meV_per_atom": 0, "magnetic_order": "none"}, "notes_on_the_results": {"notes": ["Of the 1.75 that the ions add to the mean permittivity, 0.28 comes from the vibration at 154 cm⁻¹ (kinetic energy 48% S, 35% Cu and 12% P), 0.27 from that at 150 cm⁻¹ (46% S, 24% Cu, 18% P and 12% Ag) and 0.25 from that at 480 cm⁻¹ (61% P and 39% S). The lowest vibration that adds 0.1 or more is at 45 cm⁻¹ (54% Ag, 33% Cu and 14% S), and adds 0.13. The polar vibrations' mean frequency, weighted by what each adds and taken over inverse squares, is 130 cm⁻¹.", "The lowest optical vibration's kinetic energy is 82% Ag and 12% S, and the highest one's 63% P and 37% S."]}, "run_times": {"this_property": ["r²SCAN DFPT Γ-point phonons, permittivity and Born charges with their ground state (16 atoms, 54 k-points, 360-point k-mesh for the field's response in a reduced basis): 8.5 min on 16 vCPUs (AMD EPYC)."]}}